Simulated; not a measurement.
{"formula": "Ru6Al5Si", "space_group": "Cmmm", "property": "relaxed structure and formation energy", "method": {"name": "r²SCAN", "program": "dft", "known_error": "On alloys and other crystals with few anions or none in our tests, it missed measured formation enthalpies by 0.05 eV per atom and volumes by 1.5% on average. Its competing phases and elements may have used any of our builds. Put on one zero, their energies agreed within 0.13 meV per atom in nine of ten, but about one magnetic run in fifty ended in another state."}, "notes": ["A learned potential took the relaxation's first steps, and DFT finished it. No distortion of lower symmetry was looked for, except any that an order of spins or orbitals brings, so the crystal may be unstable against one.", "The hull is built from a list of measured and predicted phases of these elements, in the same method. Most of those were relaxed by a learned potential and then loosely by DFT, which in a few left the potential's cell as it was.", "In our tests the cohesive energies of 22 transition metals missed by 0.4 eV per atom on average, and a compound carries its elements' errors in proportion.", "The states at the Fermi level are averaged over about 0.1 eV.", "A label such as Ru1 counts that element's sites, in the structure's order.", "The formation energy is relative to hcp Ru, fcc Al and diamond Si.", "Our list of phases has no other structure of this formula, so none was compared."], "structure": {"cell": {"a": 4.194, "b": 12.587, "c": 5.936}, "sites": [["Ru", "4k", 0, 0, 0.2592], ["Ru", "8n", 0, 0.3369, 0.2526], ["Al", "2b", 0.5, 0, 0], ["Al", "4i", 0, 0.1666, 0], ["Al", "4j", 0, 0.1706, 0.5], ["Si", "2c", 0.5, 0, 0.5]], "relaxed_in": "r²SCAN", "before_relaxation": {"source": "a calculated one from the Alexandria database", "space_group": "Cmmm", "cell": {"a": 4.23, "b": 12.686, "c": 5.978}, "sites": [["Ru", "4k", 0, 0, 0.2595], ["Ru", "8n", 0, 0.3372, 0.2525], ["Al", "2b", 0.5, 0, 0], ["Al", "4i", 0, 0.1671, 0], ["Al", "4j", 0, 0.1711, 0.5], ["Si", "2c", 0.5, 0, 0.5]]}}, "values": {"formation_energy_eV_per_atom": -0.742, "energy_above_hull_meV_per_atom": 0, "cohesive_energy_eV_per_atom": 5.78, "band_gap_eV": 0.0, "states_at_fermi_level_per_eV_per_atom": 0.69, "unenhanced_sommerfeld_coefficient_mJ_per_K2_per_mol_of_atoms": 1.61, "density_g_per_cm3": 8.15, "volume_Å3_per_atom": 13.06, "magnetic_order": "none", "dimensions_of_bonding": 3, "is_polar": false, "nearest_neighbours_Å": {"Ru–Si": 2.52, "Ru–Al": 2.54}, "neighbours": {"Ru1": "2 Si at 2.54 Å, 6 Al (2 at 2.58 and 4 at 2.60 Å) and 6 Ru (1 at 2.86, 4 at 2.94 and 1 at 3.08 Å)", "Ru2": "1 Si at 2.52 Å, 7 Al at 2.54 to 2.62 Å and 6 Ru (3 at 2.94, 1 at 3.00 and 2 at 3.03 Å)", "Al1": "8 Ru (4 at 2.54 and 4 at 2.60 Å), 4 Al at 2.97 Å and 2 Si at 2.97 Å", "Al2": "8 Ru (4 at 2.58, 2 at 2.60 and 2 at 2.62 Å) and 6 Al at 2.97 Å", "Al3": "8 Ru (6 at 2.56 and 2 at 2.58 Å), 4 Al (2 at 2.90 and 2 at 2.97 Å) and 2 Si at 3.00 Å", "Si": "8 Ru (4 at 2.52 and 4 at 2.54 Å) and 6 Al (2 at 2.97 and 4 at 3.00 Å)"}, "lowest_mixture_of_other_formulas": [{"formula": "Ru4Al3Si", "space_group": "R-3m", "share_of_atoms": 0.667, "formation_energy_eV_per_atom": -0.753, "structure_is_by_analogy": true}, {"formula": "RuAl", "space_group": "Pm-3m", "share_of_atoms": 0.333, "formation_energy_eV_per_atom": -0.712, "structure_is_from": "the Materials Project"}], "energy_above_that_mixture_meV_per_atom": -3}, "notes_on_the_results": {"notes": ["The relaxed crystal is itself among the listed phases, one from Alexandria.", "No lower state came from starting with parallel or opposed spins."]}, "run_times": {"relaxation_and_ground_state": ["The learned potential PET-MAD, first guess at the structure, which DFT may not use (12 atoms): 20 s on 4 vCPUs (AMD EPYC).", "r²SCAN single point, 9 runs (12 atoms): from 7 s (192 k-points, light settings) to 22 s (192 k-points, spin-polarised, light settings) on 4 vCPUs (AMD EPYC), summing to 2.4 min.", "r²SCAN single point, 2 runs (12 atoms, 192 k-points, spin-polarised, light settings): 7 to 13 s each on 16 vCPUs (AMD EPYC).", "r²SCAN relaxation (12 atoms, 270 k-points, 4 steps): 9 s on 16 vCPUs (AMD EPYC).", "r²SCAN single point with band energies (12 atoms, 320 k-points, bands at 244 k-points): 12 s on 16 vCPUs (AMD EPYC).", "Together these used 22 vCPU-minutes."]}}